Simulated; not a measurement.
{"formula": "Ba2SnS4", "space_group": "Pna2_1", "property": "band gap", "method": {"name": "HSE06, without phonons or spin–orbit coupling, but for the values that name the coupling", "program": "dft", "known_error": "In our tests on 150 semiconductors to which it gave 1 to 4 eV, HSE06 missed the measured gap by 0.3 eV on average, and was up to about 1 eV too narrow in ionic ones."}, "notes": ["The change that spin–orbit coupling makes to the gap is from HSE06 made self-consistent with it.", "The remaining notes are on the crystal's structure and ground state.", "A real form can lie above another if it is made at high pressure or temperature. DFT can also misrank two forms, as r²SCAN puts rutile above anatase, and hcp Co above bcc."], "caution": "The crystal's structure or ground state is in some doubt; see the notes after the results.", "values": {"band_gap_eV": 3.51, "gap_type": "direct", "valence_top_at": "Γ", "conduction_bottom_at": "Γ", "least_direct_gap_eV": 3.51, "band_gap_with_spin_orbit_eV": 3.49, "least_direct_gap_with_spin_orbit_eV": 3.49}, "structure": {"cell": {"a": 17.811, "b": 7.398, "c": 12.62}, "sites": [["Ba", "4a", 0.0567, 0.2283, 0], ["Ba", "4a", 0.1264, 0.1959, 0.385], ["Ba", "4a", 0.1257, 0.7186, 0.7639], ["Ba", "4a", 0.1885, 0.6987, 0.1512], ["Sn", "4a", 0.0237, 0.2737, 0.6545], ["Sn", "4a", 0.2321, 0.7139, 0.4932], ["S", "4a", 0.0048, 0.0388, 0.7776], ["S", "4a", 0.0378, 0.4603, 0.2226], ["S", "4a", 0.0439, 0.7907, 0.9948], ["S", "4a", 0.1125, 0.8398, 0.5276], ["S", "4a", 0.149, 0.3557, 0.6169], ["S", "4a", 0.1985, 0.1392, 0.1515], ["S", "4a", 0.2022, 0.4828, 0.9366], ["S", "4a", 0.2482, 0.9974, 0.8571]], "relaxed_in": "r²SCAN+rVV10", "starting_structure": "a measured one from the Crystallography Open Database"}, "ground_state": {"method": "r²SCAN+rVV10", "program": "dft", "energy_above_hull_meV_per_atom": 14, "band_gap_eV": 2.89, "band_gap_with_spin_orbit_eV": 2.88, "magnetic_order": "none"}, "notes_on_the_results": {"notes": ["The remaining notes are on the crystal's structure and ground state.", "The crystal lies 14 meV per atom above another structure of this formula, one from the Materials Project in space group P2_1/c."]}, "run_times": {"this_property": ["HSE06 single point with band energies (56 atoms, 4 k-points, bands at 6 k-points): 88 s on 32 vCPUs (Intel Xeon).", "HSE06 single point (56 atoms, 4 k-points): 44 s on 32 vCPUs (AMD EPYC).", "HSE06+SOC single point (56 atoms, 4 k-points): 5.2 min on 32 vCPUs (AMD EPYC).", "Together these used 4.0 vCPU-hours."]}}